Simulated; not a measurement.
{"formula": "Sc2Ni2BiSb", "space_group": "Pm", "property": "Mössbauer parameters", "of": {"nucleus": "121Sb"}, "method": {"name": "r²SCAN", "program": "dft", "known_error": "In our tests its isomer shifts missed 16 measured ones by 0.5 mm/s on average, and its quadrupole couplings missed 83 measured ones of various elements, three of them Sb's, by 10% in the median."}, "notes": ["The parameters are for atoms at rest. Velocities are for the γ ray of 37.13 keV. The coupling is eQVzz, for the ground level's tabulated quadrupole moment Q of −543 mb (Stone, IAEA, INDC(NDS)-0833, 2021). A site's number counts its element's sites in the structure's order.", "The isomer shift is against InSb, from the density at the nucleus by a straight line that is fitted to the measured shifts of 16 sites. In our tests that line put InSb itself at +0.47 mm/s, and not at zero. How well it ranks similar crystals hasn't been tested.", "Spin–orbit coupling is left out, which can move the gradients at and beside Bi and Sb. In our tests it moved some heavy elements' by next to nothing, and Bi's in Bi₂Se₃ by over half.", "Where the asymmetry is near 1, the signs and Vzz's axis say little.", "The remaining notes are on the crystal's structure and ground state.", "The ground state's band edges weren't searched for again with spin–orbit coupling, so its gap with that may be too wide. The ground state's two gaps alone don't show whether spin–orbit coupling has inverted the bands.", "Without spin–orbit coupling, the gap in r²SCAN of a compound of Pb, Bi or Po can be far wider than the real one, as it is in PbTe and Bi₂Te₃."], "values": {"sites": {"Sb1": {"isomer_shift_mm_per_s": 2.52, "quadrupole_coupling_mm_per_s": 0.55, "Vzz_1e21_V_per_m2": -1.26, "asymmetry": 0.94, "Vzz_axis": "towards a neighbouring Ni"}, "Sb2": {"isomer_shift_mm_per_s": 2.53, "quadrupole_coupling_mm_per_s": 0.67, "Vzz_1e21_V_per_m2": -1.52, "asymmetry": 0.29, "Vzz_axis": "along a"}, "Sb3": {"isomer_shift_mm_per_s": 2.52, "quadrupole_coupling_mm_per_s": -0.61, "Vzz_1e21_V_per_m2": 1.38, "asymmetry": 0.43, "Vzz_axis": "at 81° to its shortest bond (to Ni)"}, "Sb4": {"isomer_shift_mm_per_s": 2.52, "quadrupole_coupling_mm_per_s": 0.35, "Vzz_1e21_V_per_m2": -0.79, "asymmetry": 0.34, "Vzz_axis": "at 19° to its shortest bond (to Ni)"}}, "mean_isomer_shift_mm_per_s": 2.52}, "structure": {"cell": {"a": 8.69, "b": 4.342, "c": 13.032, "beta": 109.45}, "sites": [["Sc", "1a", 0, 0, 0], ["Sc", "1a", 0.2483, 0, 0.5042], ["Sc", "1a", 0.4932, 0, 0.9994], ["Sc", "1a", 0.7472, 0, 0.5016], ["Sc", "1b", 0.1249, 0.5, 0.7509], ["Sc", "1b", 0.3727, 0.5, 0.2526], ["Sc", "1b", 0.6172, 0.5, 0.7484], ["Sc", "1b", 0.8733, 0.5, 0.2535], ["Ni", "1a", 0.1901, 0, 0.8777], ["Ni", "1a", 0.4368, 0, 0.3821], ["Ni", "1a", 0.6771, 0, 0.8723], ["Ni", "1a", 0.9378, 0, 0.3815], ["Ni", "1b", 0.0638, 0.5, 0.1235], ["Ni", "1b", 0.3089, 0.5, 0.6267], ["Ni", "1b", 0.5533, 0.5, 0.1243], ["Ni", "1b", 0.8075, 0.5, 0.6213], ["Bi", "1a", 0.1228, 0, 0.2519], ["Bi", "1a", 0.622, 0, 0.2517], ["Bi", "1a", 0.872, 0, 0.7506], ["Bi", "1b", 0.7466, 0.5, 0.0006], ["Sb", "1a", 0.3713, 0, 0.751], ["Sb", "1b", 0.2475, 0.5, 0.0009], ["Sb", "1b", 0.4968, 0.5, 0.5017], ["Sb", "1b", 0.9977, 0.5, 0.502]], "relaxed_in": "r²SCAN", "starting_structure": "a calculated one from the Open Quantum Materials Database"}, "ground_state": {"method": "r²SCAN", "program": "dft", "energy_above_hull_meV_per_atom": 2, "magnetic_order": "none"}, "notes_on_the_results": {"notes": ["By Löwdin's projections, Sb1's valence shell holds 1.56 s and 3.98 p electrons, of which the p orbital along the axis of Vzz holds 1.33 electrons, and the two across it 1.33 each on average; Sb2's valence shell holds 1.56 s and 3.98 p electrons, of which the p orbital along the axis of Vzz holds 1.33 electrons, and the two across it 1.32 each on average; Sb3's valence shell holds 1.57 s and 3.99 p electrons, of which the p orbital along the axis of Vzz holds 1.33 electrons, and the two across it 1.33 each on average. These counts move charge from anions to cations, so they compare only between sites with like neighbours, and to about 0.03 electron. In our tests an imbalance of under 0.2 electron followed the gradient poorly. In a few test crystals an s electron was worth about −19 mm/s of shift, and a p electron +1."]}, "run_times": {"this_property": ["r²SCAN single point with electric field gradients (24 atoms, 100 k-points): 51 s on 16 vCPUs (AMD EPYC).", "r²SCAN single point (24 atoms, 100 k-points): 68 s on 16 vCPUs (AMD EPYC).", "Together these used 32 vCPU-minutes."]}}